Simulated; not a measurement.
{"formula": "MnNi2", "space_group": "Cmcm", "property": "relaxed structure and formation energy", "method": {"name": "r²SCAN", "program": "dft", "known_error": "On magnetic metals in our tests, it missed measured formation enthalpies by 0.08 eV per atom and volumes by 2% on average. Its competing phases and elements may have used any of our builds. Put on one zero, their energies agreed within 0.13 meV per atom in nine of ten, but about one magnetic run in fifty ended in another state."}, "notes": ["A learned potential took the relaxation's first steps, and DFT finished it. No distortion of lower symmetry was looked for, except any that an order of spins or orbitals brings, so the crystal may be unstable against one.", "The hull is built from a list of measured and predicted phases of these elements, in the same method. Most of those were relaxed by a learned potential and then loosely by DFT, which in a few left the potential's cell as it was.", "In our tests the cohesive energies of 22 transition metals missed by 0.4 eV per atom on average, and a compound carries its elements' errors in proportion.", "The states at the Fermi level are averaged over about 0.1 eV.", "A label such as Ni1 counts that element's sites, in the structure's order.", "The formation energy is relative to antiferromagnetic δ-Mn (lower in r²SCAN than its usual form) and ferromagnetic fcc Ni.", "r²SCAN can give a metal moments that are too large, or that the real one lacks, and can choose the wrong order.", "r²SCAN's large moments on Mn made several metals' volumes over 5% too large in our tests."], "structure": {"cell": {"a": 3.435, "b": 10.926, "c": 3.699}, "sites": [["Mn", "4c", 0, 0.09, 0.25], ["Ni", "4c", 0, 0.4132, 0.25], ["Ni", "4c", 0, 0.7517, 0.25]], "relaxed_in": "r²SCAN", "before_relaxation": {"source": "a calculated one from the Alexandria database", "space_group": "Cmcm", "cell": {"a": 3.501, "b": 10.953, "c": 3.653}, "sites": [["Mn", "4c", 0, 0.0903, 0.25], ["Ni", "4c", 0, 0.4154, 0.25], ["Ni", "4c", 0, 0.7495, 0.25]]}}, "values": {"formation_energy_eV_per_atom": -0.164, "energy_above_hull_meV_per_atom": 69, "cohesive_energy_eV_per_atom": 4.34, "band_gap_eV": 0.0, "states_at_fermi_level_per_eV_per_atom": 0.55, "unenhanced_sommerfeld_coefficient_mJ_per_K2_per_mol_of_atoms": 1.31, "density_g_per_cm3": 8.25, "volume_Å3_per_atom": 11.57, "magnetic_order": "ferromagnetic", "kind_of_order_is_decided_in_this_method": true, "net_moment_μB_per_formula_unit": 4.97, "dimensions_of_bonding": 3, "is_polar": false, "nearest_neighbours_Å": {"Mn–Ni": 2.46, "Ni–Ni": 2.46}, "neighbours": {"Mn": "10 Ni at 2.46 to 2.58 Å and 2 Mn at 2.70 Å [cuboctahedron]", "Ni1": "6 Ni (2 at 2.46, 2 at 2.58 and 2 at 2.65 Å) and 6 Mn (4 at 2.52 and 2 at 2.58 Å) [cuboctahedron]", "Ni2": "8 Ni (2 at 2.46, 4 at 2.52 and 2 at 2.58 Å) and 4 Mn (2 at 2.46 and 2 at 2.53 Å) [cuboctahedron]"}, "lowest_mixture_of_other_formulas": [{"formula": "MnNi3", "space_group": "Pm-3m", "share_of_atoms": 0.667, "formation_energy_eV_per_atom": -0.203, "structure_is_from": "the Materials Project"}, {"formula": "MnNi", "space_group": "Pm-3m", "share_of_atoms": 0.333, "formation_energy_eV_per_atom": -0.292, "structure_is_from": "the Materials Project"}], "energy_above_that_mixture_meV_per_atom": 69}, "notes_on_the_results": {"notes": ["Another structure of this formula, one built by analogy with a form of MnPd₂, in space group Pnma, lies 12 meV per atom below the crystal. That structure has a formation energy of −0.176 eV per atom and 11.6 Å³ per atom, and is listed with 12 atoms in its primitive cell. On its own mesh of k-points, that structure's gap is zero in r²SCAN."]}, "run_times": {"relaxation_and_ground_state": ["The learned potential PET-OMat, first guess at the structure, which DFT may not use (6 atoms): 13 s on 4 vCPUs (AMD EPYC).", "r²SCAN single point, 10 runs (6 atoms, spin-polarised): from 8 s (160 k-points) to 55 s (1,344 k-points) on 4 vCPUs, summing to 3.4 min.", "r²SCAN single point, 10 runs (spin-polarised): from 6 s (12 atoms, 324 k-points, light settings) to 34 s (24 atoms, 240 k-points, light settings) on 16 vCPUs (AMD EPYC), summing to 2.5 min.", "r²SCAN relaxation, 6 runs (spin-polarised): from 12 s (6 atoms, 540 k-points, 7 steps) to 30 s (6 atoms, 1,344 k-points, 5 steps) on 16 vCPUs, summing to 1.9 min.", "r²SCAN single point with band energies (6 atoms, 1,344 k-points, bands at 491 k-points, spin-polarised): 16 s on 16 vCPUs (AMD EPYC).", "Together these used 90 vCPU-minutes."]}}